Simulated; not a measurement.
{"formula": "MgWO4", "space_group": "P2/c", "property": "quasiparticle band gap", "method": {"name": "G₀W₀ from r²SCAN, without phonons or spin–orbit coupling, but for the values that name the coupling", "program": "dft", "known_error": "In our tests on 47 oxides of early transition metals, G₀W₀ from r²SCAN was nearly always too wide: by 0.3 eV on average against ten band gaps, and by 1.2 against 37 edges of absorption. With Ti, V or Cr that is probably partly because our basis is incomplete."}, "notes": ["For the gap with spin–orbit coupling, each band edge is moved as the coupling moves it in r²SCAN.", "Excitons absorb light below this gap: by some tens of meV in a covalent semiconductor, by up to several tenths of an eV in an oxide, and by 1 to 4 eV where molecular ions or separate groups, such as NO₂⁻ or VO₄³⁻, hold them.", "The DFT code gives the quasiparticle levels, and our own scripts extrapolate them in plane waves and k-points and interpolate them onto a denser mesh of k-points.", "Coordinates of k are in the reciprocal axes of the conventional cell.", "The remaining notes are on the crystal's structure and ground state.", "A crystal with this formula and space group has been made, but this one began from another, predicted structure, and needn't have the same arrangement of atoms."], "values": {"band_gap_eV": 5.0, "gap_type": "indirect", "valence_top_at": "Γ", "conduction_bottom_at": "near k = (0.19, 0.5, −0.23)", "least_direct_gap_eV": 5.3, "least_direct_gap_at": "near k = (0, 0.32, 0)", "numerical_error_eV": 0.07, "quasiparticle_weight_at_valence_top": 0.75, "quasiparticle_weight_at_conduction_bottom": 0.8, "gap_between_the_same_states_in_r²SCAN_eV": 3.38, "gap_between_the_same_states_with_bare_exchange_eV": 13.4, "band_gap_with_spin_orbit_eV": 4.99, "least_direct_gap_with_spin_orbit_eV": 5.29}, "measured": ["Measured: band gap 4.06 eV (wolframite, monoclinic).", "Measured: band gap 4.06 eV (wolframite, direct, optical absorption).", "Measured: band gap 4.95 eV (77 K, excitation threshold of thermally stimulated luminescence)."], "structure": {"cell": {"a": 5.428, "b": 5.452, "c": 5.526, "beta": 116.69}, "sites": [["Mg", "2e", 0, 0.1315, 0.25], ["W", "2f", 0.5, 0.6497, 0.25], ["O", "4g", 0.222, 0.1359, 0.6739], ["O", "4g", 0.3104, 0.3854, 0.349]], "relaxed_in": "r²SCAN", "starting_structure": "a calculated one from the Alexandria database"}, "ground_state": {"method": "r²SCAN", "program": "dft", "energy_above_hull_meV_per_atom": 51, "band_gap_eV": 3.38, "band_gap_with_spin_orbit_eV": 3.36, "magnetic_order": "none"}, "notes_on_the_results": {"notes": ["On 48 k-points, with the screening and the empty bands cut off at 100 eV, G₀W₀'s gap is an unconverged 4.82 eV. Extrapolating the mesh, from 20 and 48 points, changes that by −0.01 eV. Extrapolating the basis, by runs with harder PAW files and cutoffs of up to 260 eV on a coarser mesh, and by a remainder that is fitted to higher cutoffs in small cells, changes it by +0.19 eV. An edge lies between the mesh's points, where the correction is interpolated. The numerical error is about ±0.07 eV, mostly from the basis.", "Spin–orbit coupling changes r²SCAN's gap by under 0.02 eV.", "The remaining notes are on the crystal's structure and ground state.", "The crystal lies 51 meV per atom above another structure of this formula, a measured one (COD 9013903) in space group P2/c too but 10% smaller in volume."]}, "run_times": {"this_property": ["G₀W₀@r²SCAN quasiparticle energies with their ground state, 4 runs (12 atoms): from 10 s (6 k-points, 380 bands, 100 eV screening cutoff) to 32 s (6 k-points, 765 bands, 165 eV screening cutoff) on 4 vCPUs (Intel Xeon), summing to 84 s.", "G₀W₀@r²SCAN quasiparticle energies with their ground state, 2 runs (12 atoms): 29 s (48 k-points, 380 bands, 100 eV screening cutoff) and 33 s (6 k-points, 1,453 bands, 260 eV screening cutoff) on 16 vCPUs (Intel Xeon).", "r²SCAN single point with band energies, 2 runs (12 atoms, 72 k-points): 9 s (bands at 3 k-points) and 16 s (bands at 21 k-points) on 4 vCPUs (Intel Xeon).", "r²SCAN+SOC single point with band energies (12 atoms, 72 k-points, with a search for the band edges over many further k-points): 15 s on 16 vCPUs (Intel Xeon).", "Together these used 28 vCPU-minutes."]}}